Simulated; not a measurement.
{"formula": "Ni2ScAsO6", "space_group": "R3", "property": "magnetic ground state among collinear orders", "method": {"name": "r²SCAN+U (U = 2.4 eV on Ni)", "program": "dft", "known_error": "On oxides and halides with a U in our tests, it told rightly whether a magnet has a net moment or is an antiferromagnet in 158 of 184, missed measured ordered moments by 0.3 μB on average, and gave an order to 10 of 11 that really have none. Its competing phases and elements may have used one too. Put on one zero, their energies agreed within 0.13 meV per atom in nine of ten, but about one magnetic run in fifty ended in another state."}, "notes": ["The moments are spins alone, and a site's is that within a sphere whose radius is about 0.4 of its atom's shortest bond.", "A label such as Ni1 counts that element's sites, in the structure's order.", "In our tests on oxides of divalent Mn or Ni, the gap in r²SCAN with a U was mostly too narrow, by up to 1.8 eV."], "caution": "Some of these results are doubtful; see the notes after them.", "structure": {"cell": {"a": 5.05, "c": 13.698}, "sites": [["Ni", "3a", 0, 0, 0], ["Ni", "3a", 0, 0, 0.4927], ["Sc", "3a", 0, 0, 0.2032], ["As", "3a", 0, 0, 0.6944], ["O", "9b", 0.0091, 0.3726, 0.4281], ["O", "9b", 0.0506, 0.6727, 0.2722]], "relaxed_in": "r²SCAN+U (U = 2.4 eV on Ni)", "starting_structure": "a calculated one from the Alexandria database"}, "values": {"magnetic_order": "ferrimagnetic", "kind_of_order_is_decided_in_this_method": true, "net_moment_μB_per_formula_unit": 0.0, "site_moments_μB": {"Ni1": 1.67, "Ni2": -1.68}, "list_of_orders": [{"order": "spins opposed in none of the Ni1–Ni2 pairs at 3.65 Å and all at 3.76 Å", "energy_meV_per_magnetic_atom": -9.8}, {"order": "the ground state's order (spins opposed in all of the Ni1–Ni2 pairs at 3.65 Å and all at 3.76 Å)", "energy_meV_per_magnetic_atom": -9.4}, {"order": "spins opposed in 1/3 of the Ni1–Ni2 pairs at 3.65 Å and 2/3 at 3.76 Å", "energy_meV_per_magnetic_atom": -6.7}, {"order": "spins opposed in 2/3 of the Ni1–Ni2 pairs at 3.65 Å and 2/3 at 3.76 Å", "energy_meV_per_magnetic_atom": -6.0}, {"order": "parallel spins", "energy_meV_per_magnetic_atom": 0}]}, "ground_state": {"method": "r²SCAN+U", "program": "dft", "energy_above_hull_meV_per_atom": 44}, "notes_on_the_results": {"notes": ["By their coarse meshes of k-points, the list's energies can be several meV off.", "Its opposed Ni moments are equal, as in an antiferromagnet, and it counts as ferrimagnetic only because no symmetry relates their sites. Spins are opposed in all of the Ni1–Ni2 pairs at 3.64 Å and in all at 3.77 Å.", "No state is clearly lower than this one, of those found from nine collinear starts. The list's distances and energies, per Ni, are from rougher runs with fewer k-points, on the structure relaxed from parallel spins. With the two compared states relaxed and with the full k-points, this state lies 10.3 meV per Ni below parallel spins. The list leaves out further states, from −3.8 up."]}}